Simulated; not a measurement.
{"formula": "CsSmMnSe3", "space_group": "Cmcm", "property": "altermagnetism and spin splitting", "method": {"name": "r²SCAN+rVV10", "program": "our DFT code", "known_error": "Its classing of a given order agreed with a second analysis for all 137 antiferromagnets in our tests, so it is as sure as the calculated order and structure."}, "notes": ["In the calculated order, spins are opposed in all of the Mn–Mn pairs at 4.23 Å and in none at 5.74 Å. The real crystal's pattern can be another.", "The class leaves out the moments of the 4f electrons that are held in the core, and so holds only while those have no order of their own.", "The remaining notes are on the crystal's structure and ground state.", "Sm is calculated as trivalent, with its 4f electrons held in the core, so their moment and levels are left out. Its PAW file is pslibrary's, regenerated with an added f projector that was set by agreement with VASP.", "Sm's empty 4f level may really lie below the conduction band, and narrow the gap.", "Without a U, the gap in r²SCAN+rVV10 of a compound with moments on an open d shell can be several times too narrow.", "r²SCAN+rVV10 can choose the wrong magnetic order, or give one to a crystal that really has none."], "structure": {"cell": {"a": 4.231, "b": 15.733, "c": 11.189}, "sites": [["Cs", "4c", 0, 0.2606, 0.25], ["Sm", "4a", 0, 0, 0], ["Mn", "4c", 0, 0.5403, 0.25], ["Se", "4c", 0, 0.947, 0.25], ["Se", "8f", 0, 0.3786, 0.5593]], "relaxed_in": "r²SCAN+rVV10", "starting_structure": "a measured one from the Crystallography Open Database"}, "values": {"is_altermagnet_without_4f_moments": false, "largest_spin_moment_within_a_sphere_without_4f_moments_μB": 4.14}, "ground_state": {"method": "r²SCAN+rVV10", "program": "our DFT code", "energy_above_hull_meV_per_atom": 0, "magnetic_order_without_4f_moments": "antiferromagnetic"}, "notes_on_the_results": {"notes": ["It isn't an altermagnet, since a translation takes one spin's atoms to the other's, which makes the two spins' bands the same at every k-point. None of the orders that were searched is one."]}}